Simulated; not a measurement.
{"series": "Br on the dangling bonds in a stack of HfO₂ on Si(001)", "what_changes": "the site", "about": "These values are gathered from the members' own records, and the series may have further members that aren't given here. A pair of members is compared in the methods that have both. The methods disagree on it if two put it in opposite orders, each by more than any stated margin, and it's otherwise too close to tell if one is within that margin. Signs are counted likewise. A percentage is null where the mean size is within the margin. Agreement between methods doesn't show that they're right.", "quantities": [{"quantity": "the binding energy against the free atoms or radicals, in eV, with the Fermi level at mid-gap in Si", "methods_and_checks": ["Plane-wave PAW DFT, with waves that fade out about a cutoff of 510 eV and end at 561, the one k-point (¼, ¼, ¼) and 0.01 eV of Gaussian smearing. The meta-GGA r²SCAN and the screened hybrid HSE06 each relaxed all the atoms, at a fixed lattice. The learned potential PET-MAD proposed the forms. Each defect is in its lowest held charge, and a group such as OH is whole unless a note says otherwise. A layer's band edges are calculated apart, in the same functional on a k-mesh, and lined up by the potential at its inner atoms. They are the bulk material's, and lack a thin layer's confinement, though a monolayer's are those of the lone sheet. A crystal's have r²SCAN's shift from spin–orbit coupling, which nothing else has, and a glass's lie in the tails of its bands. Against 10 measured activation energies of H₂'s reaction with dangling bonds and of the H's loss, with zero-point terms, HSE06 was 0.35 eV off on average (16% of their size). That missed our marks, but beat predicting no change between like cases. The others' mean misses were: HISS 0.36 eV (17%), r²SCAN 0.39 eV (18%). At the Si and Ge of a channel, its barriers counted from H₂ in the gas were on average 0.33 eV too low (21%), and its energies to free an H atom 0.48 eV too high (18%). Some of the measured barriers count from H₂ dissolved in the oxide, which could move that first error by 0.1 eV (6%) either way. Those are all in Si, SiGe, SiC or SiO₂, and no other material's, passivant's or step's energy was checked. r²SCAN's anharmonic X–H stretches were on average 2.6% from 12 measured ones, some of them on free surfaces. That failed our check, as it did no better between like cases than predicting no change. Against 10 measured levels of dangling bonds at Si and SiC under SiO₂, HSE06 was 0.58 eV off on average (28% of the gap). That failed our check, as it did no better between like cases than predicting no change. On Si its +1/0 levels were on average 0.31 eV too low (28%), and its 0/−1 levels 0.13 eV too high (12%). On SiC those of a C adatom over a second-layer C, which may not be the measured centre, were 2.01 eV too high (62%). Against 46 measured levels of main-group defects in bulk crystals, placed in the middle of such stacks' channels, HSE06 gave a value for 43, and was 0.13 eV off on average (7% of the gap). That missed our marks, but beat predicting no change between like cases. Against 24 measured levels of transition metals placed likewise, HSE06 was 0.18 eV off on average (13% of the gap). That passed our check. Against 9 measured levels in insulators, which are less surely assigned, HSE06 gave a value for 7, and was 0.54 eV off on average (8% of the insulator's calculated gap), mostly too low. That missed our marks, but beat predicting no change between like cases. Against 36 measured valence offsets at insulators, HSE06 was 0.73 eV off on average (36% of their size), mostly too low. That missed our marks, but beat predicting no change between like cases. HSE06's isotropic hyperfine couplings were a median of 22% from 9 measured ones. That missed our marks, but beat predicting no change between like cases. For HfO₂ on Si(001), the HSE06 barrier for holes from Si into amorphous HfO₂, as a mean over its interfaces, is 0.20 eV (8%) under the median of 6 laboratories' measurements, which span 0.6 eV. For HfO₂ on Si(001), the HSE06 barrier for electrons from the valence edge of Si into amorphous HfO₂, as a mean over its interfaces, is 0.07 eV (2%) under one laboratory's measurement. "], "members": [{"member": "a dangling bond on Si, backed by three Si, at H111, 0.6 Å into the Si from interface 1, the upper (001) face of Si under HfO₂", "note": "The stack was built round an H atom at this site, so a larger passivant may have less room than one that was there as the insulator grew. Bare: In r²SCAN charge +1 lies 0.39 eV lower, by its relaxation alone, once the defect has moved to a site nearby, which isn't counted here.", "HSE06": 2.18, "HISS": 2.23, "r²SCAN": 2.35}, {"member": "a dangling bond on Si, backed by two Si and one O, at H113, 0.5 Å into the Si from interface 1, the upper (001) face of Si under HfO₂", "note": "The stack was built round an H atom at this site, so a larger passivant may have less room than one that was there as the insulator grew. In HSE06 the passivant isn't only a cap, as it also bonds to other atoms: in charge 0, Hf146. Such a charge's energies aren't those of one bond.", "HSE06": 2.92, "HISS": 2.99, "r²SCAN": 3.11}], "agreement": {"margin": 0.05, "all methods": {"on_each_member's_sign": {"agree": 2, "disagree": 0}, "on_each_pair's_order": {"agree": 1, "disagree": 0}}, "HISS against HSE06": {"on_each_member's_sign": {"agree": 2, "disagree": 0}, "on_each_pair's_order": {"agree": 1, "disagree": 0}, "mean_difference": 0.06, "mean_absolute_difference_as_percent_of_the_mean_size": 2.4, "mean_absolute_difference_in_changes_between_members_as_percent_of_their_mean_size": 2.7}, "r²SCAN against HSE06": {"on_each_member's_sign": {"agree": 2, "disagree": 0}, "on_each_pair's_order": {"agree": 1, "disagree": 0}, "mean_difference": 0.18, "mean_absolute_difference_as_percent_of_the_mean_size": 7.1, "mean_absolute_difference_in_changes_between_members_as_percent_of_their_mean_size": 2.7}}}, {"quantity": "the energy that passivation takes up, in eV, with atoms exchanged with their elements and the Fermi level at mid-gap in Si", "methods_and_checks": ["Plane-wave PAW DFT, with waves that fade out about a cutoff of 510 eV and end at 561, the one k-point (¼, ¼, ¼) and 0.01 eV of Gaussian smearing. The meta-GGA r²SCAN and the screened hybrid HSE06 each relaxed all the atoms, at a fixed lattice. The learned potential PET-MAD proposed the forms. Each defect is in its lowest held charge, and a group such as OH is whole unless a note says otherwise. A layer's band edges are calculated apart, in the same functional on a k-mesh, and lined up by the potential at its inner atoms. They are the bulk material's, and lack a thin layer's confinement, though a monolayer's are those of the lone sheet. A crystal's have r²SCAN's shift from spin–orbit coupling, which nothing else has, and a glass's lie in the tails of its bands. Against 10 measured activation energies of H₂'s reaction with dangling bonds and of the H's loss, with zero-point terms, HSE06 was 0.35 eV off on average (16% of their size). That missed our marks, but beat predicting no change between like cases. The others' mean misses were: HISS 0.36 eV (17%), r²SCAN 0.39 eV (18%). At the Si and Ge of a channel, its barriers counted from H₂ in the gas were on average 0.33 eV too low (21%), and its energies to free an H atom 0.48 eV too high (18%). Some of the measured barriers count from H₂ dissolved in the oxide, which could move that first error by 0.1 eV (6%) either way. Those are all in Si, SiGe, SiC or SiO₂, and no other material's, passivant's or step's energy was checked. r²SCAN's anharmonic X–H stretches were on average 2.6% from 12 measured ones, some of them on free surfaces. That failed our check, as it did no better between like cases than predicting no change. Against 10 measured levels of dangling bonds at Si and SiC under SiO₂, HSE06 was 0.58 eV off on average (28% of the gap). That failed our check, as it did no better between like cases than predicting no change. On Si its +1/0 levels were on average 0.31 eV too low (28%), and its 0/−1 levels 0.13 eV too high (12%). On SiC those of a C adatom over a second-layer C, which may not be the measured centre, were 2.01 eV too high (62%). Against 46 measured levels of main-group defects in bulk crystals, placed in the middle of such stacks' channels, HSE06 gave a value for 43, and was 0.13 eV off on average (7% of the gap). That missed our marks, but beat predicting no change between like cases. Against 24 measured levels of transition metals placed likewise, HSE06 was 0.18 eV off on average (13% of the gap). That passed our check. Against 9 measured levels in insulators, which are less surely assigned, HSE06 gave a value for 7, and was 0.54 eV off on average (8% of the insulator's calculated gap), mostly too low. That missed our marks, but beat predicting no change between like cases. Against 36 measured valence offsets at insulators, HSE06 was 0.73 eV off on average (36% of their size), mostly too low. That missed our marks, but beat predicting no change between like cases. HSE06's isotropic hyperfine couplings were a median of 22% from 9 measured ones. That missed our marks, but beat predicting no change between like cases. For HfO₂ on Si(001), the HSE06 barrier for holes from Si into amorphous HfO₂, as a mean over its interfaces, is 0.20 eV (8%) under the median of 6 laboratories' measurements, which span 0.6 eV. For HfO₂ on Si(001), the HSE06 barrier for electrons from the valence edge of Si into amorphous HfO₂, as a mean over its interfaces, is 0.07 eV (2%) under one laboratory's measurement. "], "members": [{"member": "a dangling bond on Si, backed by three Si, at H111, 0.6 Å into the Si from interface 1, the upper (001) face of Si under HfO₂", "note": "The stack was built round an H atom at this site, so a larger passivant may have less room than one that was there as the insulator grew. Bare: In r²SCAN charge +1 lies 0.39 eV lower, by its relaxation alone, once the defect has moved to a site nearby, which isn't counted here.", "HSE06": -1.04, "HISS": -1.17, "r²SCAN": -1.2}, {"member": "a dangling bond on Si, backed by two Si and one O, at H113, 0.5 Å into the Si from interface 1, the upper (001) face of Si under HfO₂", "note": "The stack was built round an H atom at this site, so a larger passivant may have less room than one that was there as the insulator grew. In HSE06 the passivant isn't only a cap, as it also bonds to other atoms: in charge 0, Hf146. Such a charge's energies aren't those of one bond.", "HSE06": -1.78, "HISS": -1.93, "r²SCAN": -1.96}], "agreement": {"margin": 0.05, "all methods": {"on_each_member's_sign": {"agree": 2, "disagree": 0}, "on_each_pair's_order": {"agree": 1, "disagree": 0}}, "HISS against HSE06": {"on_each_member's_sign": {"agree": 2, "disagree": 0}, "on_each_pair's_order": {"agree": 1, "disagree": 0}, "mean_difference": -0.14, "mean_absolute_difference_as_percent_of_the_mean_size": 9.9, "mean_absolute_difference_in_changes_between_members_as_percent_of_their_mean_size": 2.7}, "r²SCAN against HSE06": {"on_each_member's_sign": {"agree": 2, "disagree": 0}, "on_each_pair's_order": {"agree": 1, "disagree": 0}, "mean_difference": -0.17, "mean_absolute_difference_as_percent_of_the_mean_size": 12.1, "mean_absolute_difference_in_changes_between_members_as_percent_of_their_mean_size": 2.7}}}]}